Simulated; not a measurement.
{"formula": "HfZr2Ga", "space_group": "P4/mmm", "property": "orbital make-up of the electronic states", "method": {"name": "r²SCAN, with Löwdin's projections of the states", "program": "our DFT code", "known_error": "In our tests on 61 crystals, our DFT code and VASP agreed within 0.05 eV on a centre and 1 point on a share nine times in ten, but another choice of orbitals often changes a share by 10 to 60% of itself, and typically moves a centre by 0.1 eV, or by 0.3 for an early metal's d and 0.7 for a metal's p."}, "notes": ["Our DFT code projects the states on free atoms' orbitals, made orthogonal by Löwdin's method, and our own script averages over energy, so counts and shares are approximate.", "A shell's centre is the mean energy of the middle 80% of its filled states, over all its element's atoms, and its marks are the means around their 10% and 90% points. Its count includes its share of the bonds, so a formally empty shell has one too.", "Energies are from the Fermi level, and states are counted down to −17 eV. A shell may have gaps between its marks, so its centre is a mean and needn't be a level. Weight in a distant band can pull a mark far out, and the centre too.", "Densities of states are of both spins, and are converged to about 5%, except beside narrow peaks and in dips. Those at the Fermi level are averaged over about 0.1 eV, so beside a steep edge they take in its tail.", "The rest of the states lies in shells that aren't named, such as most elements' outer s, or in no orbital, as between the atoms. Most metals' empty p shells aren't projected on, so their neighbours' counts and shares take in part of that weight.", "These states are calculated without spin–orbit coupling, which would split Hf 5d."], "values": {"filled_shells": {"Hf 5d": {"electrons_per_atom": 3.0, "centre_eV": -1.6, "lower_mark_eV": -4.1, "upper_mark_eV": -0.3}, "Zr 4d": {"electrons_per_atom": 3.1, "centre_eV": -1.6, "lower_mark_eV": -4.0, "upper_mark_eV": -0.3}, "Ga 4s": {"electrons_per_atom": 1.1, "centre_eV": -6.91, "lower_mark_eV": -7.7, "upper_mark_eV": -5.1}, "Ga 4p": {"electrons_per_atom": 2.5, "centre_eV": -2.48, "lower_mark_eV": -4.2, "upper_mark_eV": -1.1}}, "states_at_the_fermi_level_per_eV_per_atom": 0.7, "mean_states_per_eV_per_atom_in_ranges_from_the_fermi_level": {"−1.5 to 0 eV": 0.86, "−0.3 to 0 eV": 0.9, "0 to 0.3 eV": 0.53, "0 to 1.5 eV": 0.84}, "shares_at_the_fermi_level_percent": {"Zr 4d": 57, "Hf 5d": 25, "Ga 4p": 8, "Ga 4s": 1, "the rest": 9}, "states_at_the_fermi_level_per_eV_per_atom_of_its_element": {"Hf 5d": 0.71, "Zr 4d": 0.79, "Ga 4s": 0.017, "Ga 4p": 0.22}}, "structure": {"cell": {"a": 4.331, "c": 4.321}, "sites": [["Hf", "1a", 0, 0, 0], ["Zr", "2e", 0, 0.5, 0.5], ["Ga", "1c", 0.5, 0.5, 0]], "relaxed_in": "r²SCAN", "starting_structure": "a calculated one from the Alexandria database"}, "ground_state": {"method": "r²SCAN", "program": "our DFT code", "energy_above_hull_meV_per_atom": 83, "magnetic_order": "none"}, "notes_on_the_results": {"notes": ["Within 1.5 eV of the Fermi level the density of states, per eV and atom and averaged over about 0.1 eV, is highest (1.53) at +0.80 eV. It stays above half of that from +0.38 to +1.03 eV. Within 1.5 eV of the Fermi level it is lowest (0.13) at the upper end of that range."]}, "run_times": {"this_property": ["Our DFT code, r²SCAN single point with density of states (4 atoms, 8×8×8 k-mesh, 15×15×15 k-mesh for the density of states): 21 s on 4 vCPUs (AMD EPYC)."]}}